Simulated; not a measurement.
{"material": "amorphous Sb₃₈Ge₂₉Se₃₃", "family": "infrared chalcogenide glasses", "design": {"base": "Se", "second": "Ge", "second_percent": 29, "third": "Sb", "third_percent": 38, "fourth": null, "fourth_percent": 0}, "nominal_atomic_percent": {"Ge": 29.0, "Sb": 38.0, "Se": 33.0}, "method": "One cell of this glass, which learned potentials quenched from the melt and DFT then relaxed. One cell's values scatter about the glass's. The melts were cooled under a load, which was chosen to bring six trial glasses near their measured densities. So fast a quench leaves more disorder than a real glass has, and the composition may really crystallise or unmix. VASP then calculated the cells in r²SCAN+rVV10 at one k-point, without spin. A learned potential proposes how the ions follow a strain or a field, and directions in which it slides are pinned. That can leave one cell's modulus a fifth too high. The moduli are Voigt's averages, an upper bound. Neighbours are counted within 0.4 Å of the sum of their covalent radii but not across four-membered rings, and their means are over the atoms. The mean bond length averages each kind of bond's median. The formation energy is from the elements' crystals and molecules, with no correction. The electrons' responses are plain r²SCAN's. The spectrum is of independent electrons on a finer mesh, with the empty bands raised by HSE06's shift. Tauc's line is fitted where α is 100,000 to 400,000 per cm. The index is at 1550 nm, from that spectrum alone. The index leaves out the defects' absorption, below the Tauc gap or under 0.25 eV in r²SCAN. A nearly gapless cell's index can be a fifth from the others'.", "check_against_measurements": {"summary": "Against measurements on chalcogenide films and glasses, this method's mean error, and its root-mean-square error in a change, were: density 3% low and 4% (32 cases, and 1 with no value); Young's modulus 14% low and 20% (32 cases); index 7% high and 11% (18 cases); dielectric constant κ 4% high and 24% (8 cases, and 2 with no value); Tauc gap 22% low and 29% (27 cases). Over amorphous materials of all sorts, they were 1% high and 2% for 50 bond lengths, and 1% high and 13% for 53 coordination numbers. Between like materials the Tauc gap did no better than predicting no change. There were too few cases to judge dielectric constant κ. No formation energy or thermal conductivity was compared.", "properties": {"density": {"bar": "met", "least_change_taken_as_resolved": "10%"}, "Young's modulus": {"bar": "missed, with an error in a change of 20%, against a bar of 13% and 44% for predicting no change", "least_change_taken_as_resolved": "22%"}, "refractive index": {"bar": "missed, with an error in a change of 11%, against a bar of 3.5% and 22% for predicting no change", "least_change_taken_as_resolved": "13%"}, "mean bond length": {"bar": "missed, with an error in a change of 2.7% among films, against a bar of 2% and 22% for predicting no change", "least_change_taken_as_resolved": "4%"}, "mean coordination number": {"bar": "missed, with an error in a change of 13% (15% among films), against a bar of 10% and 69% for predicting no change", "least_change_taken_as_resolved": "17%"}}, "failed": {"Tauc gap, between like materials": "an error in a change of 29%, against a bar of 9% and 24% for predicting no change"}}, "atoms_in_the_cell": {"Ge": 29, "Sb": 38, "Se": 33}, "density_g_per_cm3": 5.412, "youngs_modulus_gpa": 28.669, "mean_coordination": 3.02, "mean_bond_length_angstrom": 2.642, "formation_energy_ev_per_atom": -0.018, "bulk_modulus_gpa": 22.069, "shear_modulus_gpa": 11.169, "failures": [], "structure_from_the_learned_potential": {"cubic_cell_side_angstrom": 14.197, "positions_angstrom": {"Ge": [[11.34, 0.805, 14.112], [5.304, 3.833, 9.105], [14.137, 5.076, 2.631], [3.488, 14.184, 9.675], [9.514, 7.729, 11.03], [11.272, 13.747, 6.906], [3.808, 10.778, 10.794], [7.636, 6.6, 2.39], [9.964, 13.415, 1.309], [3.703, 11.53, 0.142], [12.724, 5.872, 8.668], [4.671, 0.12, 7.474], [7.0, 10.035, 9.27], [12.083, 11.528, 4.127], [13.673, 3.913, 4.801], [5.728, 5.438, 3.414], [2.62, 12.815, 2.009], [7.252, 12.452, 9.79], [11.556, 2.855, 7.833], [4.833, 2.558, 6.988], [12.377, 11.295, 8.513], [4.352, 5.175, 12.94], [5.095, 12.804, 10.875], [9.36, 9.959, 2.063], [7.803, 11.091, 12.548], [6.486, 3.05, 3.738], [0.669, 9.205, 9.717], [6.864, 4.911, 13.075], [4.254, 1.783, 11.143]], "Sb": [[0.566, 0.451, 1.97], [10.1, 2.28, 12.242], [3.264, 7.614, 7.452], [1.083, 9.213, 1.236], [0.759, 14.122, 9.765], [1.019, 7.535, 3.626], [7.96, 5.524, 6.619], [6.473, 6.218, 9.048], [1.049, 3.181, 1.036], [0.937, 1.777, 5.522], [8.383, 5.249, 10.93], [1.445, 2.39, 8.364], [9.714, 5.493, 3.758], [7.995, 8.941, 5.422], [5.576, 13.283, 13.441], [3.985, 8.941, 1.064], [0.354, 4.16, 12.6], [7.151, 13.176, 7.206], [11.666, 5.552, 1.532], [3.295, 3.357, 4.92], [11.638, 0.393, 4.344], [4.524, 12.583, 3.996], [8.878, 0.149, 3.551], [8.724, 2.805, 2.315], [7.662, 2.405, 13.832], [5.948, 10.51, 6.849], [11.59, 8.422, 1.091], [3.175, 7.6, 12.695], [13.642, 13.615, 13.674], [13.949, 6.181, 6.168], [7.392, 2.713, 6.227], [11.71, 4.72, 12.9], [12.112, 7.096, 11.104], [12.607, 8.77, 3.735], [1.946, 9.591, 5.6], [11.213, 3.063, 5.22], [13.487, 9.597, 11.974], [3.917, 3.63, 0.892]], "Se": [[13.207, 9.163, 7.956], [0.908, 11.326, 2.864], [11.932, 2.263, 1.708], [3.431, 4.097, 10.857], [5.313, 8.888, 10.693], [7.123, 8.955, 2.876], [10.422, 4.883, 8.395], [13.41, 3.507, 9.326], [8.193, 11.78, 0.791], [7.754, 6.816, 0.044], [9.536, 11.023, 4.279], [0.225, 1.285, 12.004], [0.828, 6.761, 13.556], [6.546, 2.266, 10.525], [11.226, 7.296, 5.309], [13.565, 12.901, 7.22], [3.064, 13.201, 6.055], [2.327, 10.765, 8.892], [8.993, 8.736, 8.913], [4.717, 1.458, 3.47], [4.058, 9.885, 4.138], [3.815, 1.153, 13.392], [1.598, 7.072, 9.492], [12.396, 11.689, 10.854], [8.915, 12.997, 11.373], [5.748, 6.639, 5.49], [10.593, 0.919, 8.78], [2.212, 5.303, 6.763], [2.156, 11.241, 12.495], [10.22, 11.679, 7.592], [3.699, 5.974, 2.304], [9.647, 9.423, 12.693], [11.788, 11.865, 1.663]]}}, "structure_relaxed_by_dft": {"cubic_cell_side_angstrom": 14.204, "positions_angstrom": {"Ge": [[11.326, 0.718, 13.936], [5.312, 3.907, 9.06], [0.158, 5.044, 2.565], [3.58, 14.191, 9.63], [9.365, 7.914, 11.379], [11.301, 13.68, 6.809], [3.881, 10.743, 10.87], [7.584, 6.692, 2.416], [9.914, 13.496, 1.273], [3.792, 11.367, 0.127], [13.085, 5.766, 8.77], [4.754, 0.156, 7.441], [7.109, 10.1, 9.35], [11.713, 11.561, 4.242], [13.878, 3.798, 4.714], [5.696, 5.482, 3.48], [2.747, 12.725, 1.953], [7.331, 12.523, 9.807], [11.496, 2.82, 7.815], [4.97, 2.59, 6.947], [12.393, 11.193, 8.487], [4.291, 5.093, 12.997], [5.136, 12.805, 10.842], [9.312, 10.061, 1.926], [7.686, 11.394, 12.745], [6.613, 3.144, 3.692], [0.647, 9.076, 9.833], [6.801, 4.88, 13.118], [4.264, 1.826, 11.094]], "Sb": [[0.601, 0.197, 1.839], [10.114, 2.335, 12.126], [3.222, 7.711, 7.485], [0.939, 9.253, 1.238], [0.871, 13.938, 9.75], [0.957, 7.727, 3.829], [8.14, 5.536, 6.709], [6.503, 6.275, 8.987], [0.829, 3.029, 0.841], [1.061, 1.593, 5.449], [8.319, 5.418, 11.02], [1.509, 2.171, 8.267], [9.757, 5.59, 3.798], [7.948, 9.074, 5.375], [5.491, 13.307, 13.409], [3.955, 8.713, 1.033], [0.326, 4.353, 12.52], [7.166, 13.125, 7.184], [11.794, 5.625, 1.685], [3.422, 3.204, 4.833], [11.689, 0.466, 4.289], [4.6, 12.436, 4.009], [8.921, 0.355, 3.517], [8.836, 2.963, 2.199], [7.711, 2.381, 13.799], [5.917, 10.495, 6.957], [11.981, 8.376, 1.112], [3.252, 7.548, 12.69], [13.631, 13.443, 13.507], [14.046, 6.026, 6.168], [7.551, 2.757, 6.184], [11.659, 4.828, 12.972], [11.875, 7.197, 11.09], [12.506, 8.895, 3.854], [1.82, 9.722, 5.759], [11.357, 3.157, 5.208], [13.358, 9.479, 12.073], [3.715, 3.59, 0.944]], "Se": [[13.337, 9.101, 7.919], [0.827, 11.493, 2.793], [11.968, 2.2, 1.496], [3.381, 4.103, 10.818], [5.552, 8.986, 10.926], [6.913, 8.986, 2.912], [10.533, 4.876, 8.521], [13.473, 3.259, 9.17], [7.969, 12.054, 0.953], [7.564, 6.868, 0.044], [9.2, 11.225, 4.243], [0.171, 1.154, 11.897], [0.75, 6.859, 13.41], [6.568, 2.327, 10.475], [11.101, 7.402, 5.389], [13.576, 12.842, 7.192], [3.146, 13.221, 6.023], [2.399, 10.532, 8.987], [9.105, 8.795, 9.138], [4.974, 1.38, 3.521], [3.9, 9.882, 4.186], [3.71, 1.201, 13.302], [1.526, 6.898, 9.453], [12.301, 11.568, 10.822], [8.909, 13.187, 11.464], [5.808, 6.596, 5.628], [10.558, 0.818, 8.668], [2.351, 5.379, 6.583], [2.19, 11.199, 12.521], [10.279, 11.568, 7.444], [3.54, 5.891, 2.454], [9.446, 9.685, 12.999], [11.61, 11.814, 1.694]]}}, "run_times": ["melt and quench on a learned NEP in LAMMPS, and an anneal on PET-MAD-S 1.6, 6 runs (100 atoms): 700 to 1,375 s each on 4 vCPUs (AMD EPYC, Intel Xeon).", "r²SCAN+rVV10 relaxation in VASP, 6 runs (100 atoms): 312 to 4,293 s each on 16 vCPUs (AMD EPYC, Intel Xeon).", "r²SCAN response to a field in VASP, with no result, 3 runs: 163 to 4,804 s each on 16 vCPUs (AMD EPYC, Intel Xeon).", "r²SCAN+rVV10 elastic constants in VASP, 6 runs (100 atoms): 605 to 939 s each on 16 vCPUs (AMD EPYC, Intel Xeon).", "HSE06 levels in VASP, 4 runs (100 atoms): 120 to 176 s each on 16 vCPUs (Intel Xeon).", "r²SCAN optical spectrum in VASP, 4 runs (100 atoms): 333 to 541 s each on 16 vCPUs (AMD EPYC, Intel Xeon).", "r²SCAN response to a field in VASP (100 atoms): 1,903 s on 16 vCPUs (AMD EPYC).", "r²SCAN+rVV10 force constants in VASP (100 atoms): 486 s on 16 vCPUs (Intel Xeon)."]}